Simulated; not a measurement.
{"formula": "CsTaTeO6", "space_group": "P312", "property": "refractive index and optical absorption", "method": {"name": "r²SCAN by independent particles, moved to HSE06's gap, without excitons, local fields, phonons or spin–orbit coupling", "program": "dft", "known_error": "In our tests on 54 crystals with direct gaps over 1.2 eV, it missed the refractive index measured below the gap by 3% on average, while Abbe numbers were about a quarter too high, and absorption near the edge was often only half the measured."}, "notes": ["If p, d or f levels of Te form a band edge, spin–orbit coupling mixes them, which can brighten a weak or forbidden transition, though not one that parity forbids, and can shrink the spread between polarisations.", "The onsets share the error of HSE06's gap. In our tests on 25 oxides of early transition metals to which it gave 2 to 4 eV, HSE06 missed the measured gap, mostly an edge of absorption, by 0.4 eV on average, and was usually too wide.", "The remaining notes are on the crystal's structure and ground state.", "The gap in r²SCAN is typically 20 to 30% too narrow, by our tests."], "values": {"refractive_index_at_long_wavelengths": 1.78, "electronic_permittivity": 3.18, "refractive_index_at_589_nm": 1.82, "refractive_index_at_589_nm_by_polarisation": {"across c": 1.85, "along c": 1.74}, "birefringence_at_long_wavelengths": 0.096, "birefringence_at_589_nm": 0.108, "abbe_number": 34, "onset_of_direct_absorption_at_1_per_μm_eV": 4.69, "onset_above_band_gap_eV": 0.84, "onset_of_direct_absorption_at_10_per_μm_eV": 5.26, "direct_absorption_at_589_nm_per_μm": 0, "efficiency_of_an_ideal_solar_cell_0.5_μm_thick_by_direct_absorption_percent": 0.0}, "structure": {"cell": {"a": 5.317, "c": 6.726}, "sites": [["Cs", "1a", 0, 0, 0], ["Ta", "1d", "1/3", "2/3", 0.5], ["Te", "1f", "2/3", "1/3", 0.5], ["O", "6l", 0.4003, 0.0086, 0.6634]], "relaxed_in": "r²SCAN", "starting_structure": "a calculated one from the Alexandria database"}, "ground_state": {"method": "r²SCAN", "program": "dft", "energy_above_hull_meV_per_atom": 106, "magnetic_order": "none"}, "notes_on_the_results": {"notes": ["Every transition is moved up by 1.06 eV, which makes the least direct gap 3.85 eV, as in HSE06. That is also its band gap.", "The transition across r²SCAN's least direct gap, at Γ, is weak: its Kane energy 2|p|²/m is 0.08 eV, as a mean over polarisations (0.00 across c and 0.24 along c). The first transition at that point whose mean Kane energy is 1 eV or more lies 1.44 eV higher.", "Direct absorption that is under 1 per μm, but can still matter in a thick piece, begins at the least direct gap of 3.85 eV.", "Some polarisation reaches 1 per μm at 4.66 eV, and at 4.93 eV all of them do, a spread of 0.27 eV. By axis, it is first reached at 4.66 eV across c and 4.93 eV along c.", "Up to 11 eV, the mean ε₂, smoothed by 0.1 eV, has 5 peaks, of which the lowest in energy and the most prominent are 2.2 at 5.7 eV, 3.1 at 7.5 eV, 2.0 at 8.2 eV and 3.8 at 9.8 eV.", "The remaining notes are on the crystal's structure and ground state.", "The crystal lies 106 meV per atom above another structure of this formula, one from our own calculations in space group Imma."]}, "run_times": {"this_property": ["HSE06 single point with band energies (9 atoms, 81 k-points, bands at 4 k-points): 14 s on 16 vCPUs (AMD EPYC).", "r²SCAN single point with independent-particle optics (9 atoms, 150 k-points, 75-point k-mesh for the optics, 75 bands, k·p interpolation between the k-points): 43 s on 4 vCPUs (Intel Xeon).", "r²SCAN single point with independent-particle optics (9 atoms, 150 k-points, 1 k-point for the optics, 22 empty bands): 21 s on 4 vCPUs (Intel Xeon).", "Together these used 8.0 vCPU-minutes."]}}